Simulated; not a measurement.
{"fragment": "HCHO", "formula": "CH2O", "face": "Mo(111)", "about": "Part of a network of reactions for the thermal atomic layer deposition of Mo on itself. The slab was cut from the crystal at rev-vdW-DF2's lattice (a = 3.149 Å), and is 9.7 Å thick, with its lowest 50% of atoms held. In rev-vdW-DF2 its surface energy is 8% above that of the lowest face that was tried, (110). In rev-vdW-DF2's tests of this slab with Cl, CO and an adatom, a finer k-mesh than the energies' moved an energy of adsorption by up to 0.03 eV (1.5%), a wider cell (where the site was the same) by 0.010 eV (0.6%), and more held layers by 0.06 eV (3.7%), where the percentages are of those energies' mean size.", "method": "Plane-wave PAW DFT. rev-vdW-DF2 made the structures and vibrations, from starts that learned potentials proposed, and r²SCAN+rVV10, optB88-vdW and RPBE are single points on those structures. optB88-vdW is close kin to rev-vdW-DF2, so their agreement shows little, and RPBE has no dispersion, so it binds large fragments too weakly. A star marks what is adsorbed. Each fragment is alone in its cell on a clean face, where a film that grows is crowded and rough. Energies are electronic, with no zero-point energy unless they say so. The slab is Mo84, with its lowest 42 atoms held, in a cell of 1.20 nm² by 25 Å, with a dipole correction. Its k-mesh is 2×2 shifted for structures and 3×3 shifted for energies, which are extrapolated from a Gaussian smearing of 0.2 eV. Each energy had a search for lower electronic states. rev-vdW-DF2's also tested for a magnet, and the other methods have spin only where it found one. Free molecules and solids were relaxed in rev-vdW-DF2 too, in cells and meshes of their own, and each method has one cutoff for them and the slab. Atoms count as bonded within 1.22 times the sum of their covalent radii plus 0.1 Å, and hollows of different stacking aren't told apart. Wavenumbers are with the slab held still, so by the reduced mass the stretch of a bond to one of its atoms is too low, by up to about half where that atom is much the lighter.", "search": "The learned potential PET-MAD relaxed 40 starts, which were made by docking it at random sites. It then tried 16 changes to the lowest. Another learned potential relaxed 96 more starts. DFT relaxed 5 of the proposed structures.", "known_errors": ["Against 9 binding energies of H, O and small molecules on Ru, Rh and Ir, derived from measurements, the mean absolute error was 0.33 eV (29% of the mean size) in rev-vdW-DF2, 0.49 (43%) in r²SCAN+rVV10, 0.33 (29%) in optB88-vdW and 0.29 (25%) in RPBE. In rev-vdW-DF2, all of them were too strong. RPBE's error is mostly that of NH₃ and two alkanes, which it binds too weakly or not at all. In rev-vdW-DF2, 7 differences between them of over 0.2 eV (0.61 on average) were 25% off, and 100% had the right sign. So rev-vdW-DF2 missed our pass mark (0.2 eV and 25%, with differences under 50% off and 85% right in sign). Trends between faces are barely tested. No measured case had a halogen, a precursor or a large ligand, or was on Mo or a compound.", "A random 75 early fragments were searched again, about three times as hard and from another seed. In rev-vdW-DF2 that found a state over 0.1 eV lower (3% of a mean formation energy) in 6 of them, by at most 0.8 eV. The larger ones among them had had about 50 to 65 starts on PET-MAD, where later ones have 112."], "adsorption_energy_eV": {"reaction": "HCHO(g) → HCHO*", "rev-vdW-DF2": -2.2, "r²SCAN+rVV10": -2.46, "optB88-vdW": -2.19, "RPBE": -1.49, "range": "0.97 eV, 47% of their mean size (0.27 eV without RPBE)", "signs": "agree"}, "formation_energy_eV": {"reaction": "CH4(g) + H2O(g) → HCHO* + 2 H2(g)", "rev-vdW-DF2": 0.14, "r²SCAN+rVV10": 0.15, "optB88-vdW": 0.07, "RPBE": 0.88, "range": "0.81 eV, 261% of their mean size (0.08 eV without RPBE)", "signs": "agree"}, "desorption": {"about": "Whole, by detailed balance with an ideal gas, assuming that every collision sticks with no barrier, on 15 sites a nm². It may react sooner. The adsorbate's atoms vibrate harmonically on a rigid slab, with imaginary modes and those under 50 cm⁻¹ raised to that, which understates the entropy of what is loosely bound.", "°C": [200, 300, 400], "rev-vdW-DF2_zero_point_change_on_adsorbing_eV": 0.06, "free_energy_of_adsorption_at_10_Pa_eV": {"rev-vdW-DF2": [-0.93, -0.68, -0.42], "r²SCAN+rVV10": [-1.19, -0.93, -0.68], "optB88-vdW": [-0.92, -0.67, -0.41], "RPBE": [-0.22, 0.03, 0.29]}, "log10_rate_constant_per_s": {"rev-vdW-DF2": [-5.7, -1.8, 0.9], "r²SCAN+rVV10": [-8.5, -4.1, -1.0], "optB88-vdW": [-5.7, -1.7, 1.0], "RPBE": [1.8, 4.4, 6.2], "range": [10.3, 8.5, 7.2], "range_without_RPBE": [2.8, 2.4, 2.0]}}, "in_rev-vdW-DF2": {"bonded": "C to 2 Mo; O to 2 Mo", "bonds_to_the_slab_Å": {"C1–Mo(s)": [2.31, 2.41], "O4–Mo(s)": [2.1, 2.14]}, "own_bonds_Å": {"C1–H2": 1.11, "C1–H3": 1.1, "C1–O4": 1.44}, "bader_charge_e": -0.96, "bader_charges_e": {"C1": 0.08, "H2": 0.01, "H3": 0.01, "O4": -1.06}, "work_function_eV": {"clean": 4.27, "with_it": 4.19}, "d_band_centre_of_the_bonded_atoms_when_clean_eV": -0.13, "largest_move_of_a_slab_atom_Å": 0.11, "wavenumbers_cm-1": "130 203 242 365 413 549 823 1082 1143 1378 2847 2946", "poses_and_their_eV_above_it_on_the_structures_mesh": [["C to 2 Mo; O to 2 Mo", 0.0], ["C to 2 Mo; O to 1 Mo", 0.12]], "structure_Å": "C1 0.00 0.00 1.61; H2 1.03 -0.23 1.96; H3 -0.57 0.57 2.37; O4 -0.71 -1.21 1.31; Mo(s) -0.86 -0.38 -0.61; Mo(s) 0.79 1.51 0.05; Mo(s) -0.02 -2.83 0.08"}, "run_times": ["a search for a fragment's poses with the learned potential PET-MAD (88 atoms): 159 s on 16 vCPUs (Intel Xeon).", "relaxations with a learned potential, and not DFT (88 atoms): 10 s on one shared H100.", "rev-vdW-DF2 relaxation of a slab, 6 runs (84 to 88 atoms): 71 to 257 s each on 16 vCPUs (AMD EPYC, Intel Xeon).", "rev-vdW-DF2 single point on a slab, with a search for lower electronic states, 3 runs (84 to 88 atoms): 55 to 929 s each on 16 vCPUs (AMD EPYC, Intel Xeon).", "r²SCAN+rVV10 single point on a slab, with a search for lower electronic states, 2 runs (84 to 88 atoms): 183 to 230 s each on 16 vCPUs (AMD EPYC).", "optB88-vdW single point on a slab, with a search for lower electronic states, 2 runs (84 to 88 atoms): 81 to 92 s each on 16 vCPUs (AMD EPYC, Intel Xeon).", "RPBE single point on a slab, with a search for lower electronic states, 2 runs (84 to 88 atoms): 71 to 168 s each on 16 vCPUs (AMD EPYC, Intel Xeon).", "rev-vdW-DF2 force constants of an adsorbate by finite differences in the DFT code (88 atoms): 722 s on 16 vCPUs (AMD EPYC)."]}